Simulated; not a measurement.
{"formula": "Na3Tl2US6", "space_group": "C2/m", "property": "relaxed structure and formation energy", "method": {"name": "r²SCAN", "program": "dft", "known_error": "On compounds of Pa to Cm in our tests, with or without rVV10, it missed over 50 measured formation enthalpies by 0.07 to 0.08 eV per atom and 147 volumes by 2.2% on average. Its competing phases and elements may have used any of our builds. Put on one zero, their energies agreed within 0.13 meV per atom in nine of ten, but about one magnetic run in fifty ended in another state."}, "notes": ["A learned potential took the relaxation's first steps, and DFT finished it. No distortion of lower symmetry was looked for, except any that an order of spins or orbitals brings, so the crystal may be unstable against one.", "The values with spin–orbit coupling rest on a further run, with no atom moved and the spins started along c. All the others leave it out. With Pa to Cm we haven't tested the coupling's effect on the formation energy against measurement, and it can differ much between functionals and between programs.", "The hull is built from a list of measured and predicted phases of these elements, in the same method. Most of those were relaxed by a learned potential and then loosely by DFT, which in a few left the potential's cell as it was.", "In our tests the cohesive energies of Th to Cm missed by up to 1 eV per atom.", "Without spin–orbit coupling, which lowers free atoms of Tl, Pb, Bi and Po, the cohesive energy is too high.", "The states at the Fermi level are averaged over about 0.1 eV.", "A label such as Na1 counts that element's sites, in the structure's order.", "The formation energy is relative to bcc Na, hcp Tl, α-U and orthorhombic S₈.", "Our list of phases has no other structure of this formula, so none was compared.", "A partly filled 5f shell has several states in r²SCAN, and a calculation can end in one that is up to 0.1 eV per atom above the lowest, with another gap and another ranking of the magnetic orders.", "The moments on uranium are the spins alone, without the orbital moment, which opposes the spin and is usually as large or larger. The real moments on uranium, and their order, may be quite different, or they may vanish.", "Uranium has no stable isotope, so this crystal is radioactive.", "r²SCAN can give a metal moments that are too large, or that the real one lacks, and can choose the wrong order."], "caution": "Some of these results are doubtful; see the notes after them.", "values": {"formation_energy_eV_per_atom": -1.096, "energy_above_hull_meV_per_atom": 81, "cohesive_energy_eV_per_atom": 3.65, "band_gap_eV": 0.0, "states_at_fermi_level_per_eV_per_atom": 0.2, "unenhanced_sommerfeld_coefficient_mJ_per_K2_per_mol_of_atoms": 0.48, "density_g_per_cm3": 5.22, "volume_Å3_per_atom": 24.1, "magnetic_order": "ferromagnetic", "kind_of_order_is_decided_in_this_method": false, "net_moment_μB_per_formula_unit": 0.96, "formation_energy_with_spin_orbit_eV_per_atom": -1.091, "band_gap_with_spin_orbit_eV": 0.0, "states_at_fermi_level_with_spin_orbit_per_eV_per_atom": 0.34, "dimensions_of_bonding": 3, "is_polar": false, "nearest_neighbours_Å": {"U–S": 2.58, "Na–S": 2.83, "Tl–S": 2.94}, "neighbours": {"Na1": "6 S (4 at 2.83 and 2 at 3.24 Å) [NaS₆ octahedron, uneven bonds, angles 81 to 99°]", "Na2": "6 S (2 at 2.86, 2 at 2.92 and 2 at 3.08 Å) [NaS₆ octahedron, angles 78 to 96°]", "Tl": "6 S (2 at 2.94, 2 at 2.96 and 2 at 2.99 Å) [TlS₆ octahedron, angles 77 to 97°]", "U": "6 S (2 at 2.58 and 4 at 2.61 Å) [US₆ octahedron]", "S1": "1 U at 2.58 Å, 3 Na (2 at 2.92 and 1 at 3.24 Å) and 2 Tl at 2.94 Å", "S2": "1 U at 2.61 Å, 3 Na (1 at 2.83, 1 at 2.86 and 1 at 3.08 Å) and 2 Tl at 2.96 and 2.99 Å"}, "shortest_distances_of_other_pairs_Å": {"Na–Tl": 3.99}, "lowest_mixture_of_other_formulas": [{"formula": "Na3US4", "space_group": "P2/c", "share_of_atoms": 0.667, "formation_energy_eV_per_atom": -1.597, "structure_is_from": "Alexandria"}, {"formula": "Tl4S3", "space_group": "P2_1/c", "share_of_atoms": 0.25, "formation_energy_eV_per_atom": -0.382, "structure_is_from": "the Materials Project"}, {"formula": "Tl2S5", "space_group": "P2_12_12_1", "share_of_atoms": 0.083, "formation_energy_eV_per_atom": -0.201, "structure_is_from": "the Materials Project"}], "energy_above_that_mixture_meV_per_atom": 81}, "structure": {"cell": {"a": 7.204, "b": 12.405, "c": 6.925, "beta": 110.86}, "sites": [["Na", "2a", 0, 0, 0], ["Na", "4g", 0, 0.3251, 0], ["Tl", "4h", 0, 0.166, 0.5], ["U", "2d", 0, 0.5, 0.5], ["S", "4i", 0.2859, 0, 0.7289], ["S", "8j", 0.2258, 0.3519, 0.7367]], "relaxed_in": "r²SCAN", "before_relaxation": {"source": "a calculated one from the Alexandria database", "space_group": "C2/m", "cell": {"a": 7.297, "b": 12.552, "c": 6.957, "beta": 111.21}, "sites": [["Na", "2a", 0, 0, 0], ["Na", "4g", 0, 0.3259, 0], ["Tl", "4h", 0, 0.1661, 0.5], ["U", "2d", 0, 0.5, 0.5], ["S", "4i", 0.2909, 0, 0.7276], ["S", "8j", 0.2239, 0.3542, 0.7368]]}}, "notes_on_the_results": {"notes": ["Through its 6 S, each Na shares edges with 6 Na, 4 Tl and 2 U, and corners with 4 Tl and 2 U. Through its 6 S, Tl shares edges with 6 Na, 3 Tl and 3 U, and corners with 6 Na. Through its 6 S, U shares edges with 6 Na and 6 Tl, and corners with 6 Na.", "The magnetic order is undecided, since the lowest states are too close to rank with confidence.", "It has no gap, as the valence and conduction bands overlap, by at least 0.21 eV. r²SCAN puts the filled 5f levels of uranium too high and the empty ones too low, which can close a gap, and then makes its magnetic order unreliable.", "With spin–orbit coupling it has no gap, as the valence and conduction bands, of both spins together, overlap by at least 0.24 eV. Without it there is none, as they overlap by at least 0.21 eV. The two overlaps come from different k-points, so a change in them needn't all be the coupling's.", "Spin–orbit coupling takes its largest spin moment from 0.63 to 0.44 μB."]}, "run_times": {"relaxation_and_ground_state": ["The learned potential PET-OMat, first guess at the structure, which DFT may not use (12 atoms): 9 s on 4 vCPUs (AMD EPYC).", "r²SCAN single point, 2 runs (12 atoms): 7 s (5×5×5 k-mesh, light settings) and 14 s (36 k-points, spin-polarised) on 4 vCPUs (AMD EPYC).", "r²SCAN single point, 15 runs (spin-polarised): from 8 s (12 atoms, 5×5×5 k-mesh, light settings) to 61 s (24 atoms, 144 k-points) on 16 vCPUs, summing to 5.3 min.", "r²SCAN relaxation (12 atoms, 150 k-points, spin-polarised, 7 steps): 1.9 min on 16 vCPUs (Intel Xeon).", "r²SCAN single point with band energies, 5 runs (12 atoms, 288 k-points, spin-polarised): from 20 s (bands at 17 k-points) to 54 s (bands at 260 k-points) on 16 vCPUs (Intel Xeon), summing to 2.5 min.", "r²SCAN single point with density of states (12 atoms, 80 k-points, 640-point k-mesh for the density of states, spin-polarised): 32 s on 16 vCPUs (Intel Xeon).", "r²SCAN+SOC single point with density of states (12 atoms, 80 k-points, 640-point k-mesh for the density of states): 73 s on 16 vCPUs (Intel Xeon).", "r²SCAN+SOC single point with band energies (12 atoms, 80 k-points, bands at 20 k-points): 30 s on 16 vCPUs (Intel Xeon).", "Together these used 3.2 vCPU-hours."]}}